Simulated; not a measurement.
{"formula": "Am2Nb2O7", "space_group": "Cmc2_1", "property": "magnetic ground state among collinear orders", "method": {"name": "r²SCAN", "program": "dft", "known_error": "On compounds of Ce, Yb and the actinides in our tests, it told rightly whether a magnet has a net moment or is an antiferromagnet in 29 of 41, and gave moments to 30 of 43 that have no magnetic order."}, "notes": ["The moments are spins alone, and a site's is that within a sphere whose radius is about 0.4 of its atom's shortest bond.", "A label such as Am1 counts that element's sites, in the structure's order.", "The values with spin–orbit coupling rest on a further run, with no atom moved and the spins started along c. All the others leave it out.", "Nearly all the compounds of Am from which the hull is built are copies of like elements' compounds, so a missing competing phase is likelier than usual.", "A partly filled 5f shell has several states in r²SCAN, and a calculation can end in one that is up to 0.1 eV per atom above the lowest, with another gap and another ranking of the magnetic orders. In our tests against measurement, r²SCAN bound trivalent americium too weakly, by about 0.8 eV for each Am atom, and tetravalent by 0.4. So it can make americium divalent where it really isn't.", "The moments on americium are the spins alone, without the orbital moment. In trivalent americium, the usual kind, the orbital moment cancels the spin, so americium may really have no moment.", "r²SCAN puts the filled 5f levels of americium too high and the empty ones too low, which can close a gap.", "Without a U, r²SCAN can turn an insulating oxide or halide with moments into a metal.", "r²SCAN can give a metal moments that are too large, or that the real one lacks, and can choose the wrong order."], "caution": "Some of these results are doubtful; see the notes after them.", "values": {"magnetic_order": "antiferromagnetic", "kind_of_order_is_decided_in_this_method": false, "net_moment_μB_per_formula_unit": 0.0, "site_moments_μB": {"Am1": [6.12, -6.12], "Am2": [5.8, -5.8], "Nb1": [0.05, -0.05]}, "with_spin_orbit": {"sizes_of_spin_moments_μB": {"Am": {"from": 5.61, "to": 5.89}}}, "without_it_on_the_same_k_points": {"sizes_of_spin_moments_μB": {"Am": {"from": 5.81, "to": 6.12}}}, "list_of_orders": [{"order": "the ground state's order (spins opposed in all of the Am2–Am2 pairs at 3.97 Å, none at 4.02 Å, all of the Am1–Am1 pairs at 4.27 Å and none of the Am1–Am2 pairs at 4.74 Å)", "energy_meV_per_magnetic_atom": -4.9}, {"order": "spins opposed in all of the Am2–Am2 pairs at 3.97 Å, none at 4.02 Å, all of the Am1–Am1 pairs at 4.27 Å and all of the Am1–Am2 pairs at 4.74 Å", "energy_meV_per_magnetic_atom": -3.0}, {"order": "spins opposed in all of the Am2–Am2 pairs at 3.97 Å, none at 4.02 Å, none of the Am1–Am1 pairs at 4.27 Å and half of the Am1–Am2 pairs at 4.74 Å", "energy_meV_per_magnetic_atom": -1.3}, {"order": "parallel spins", "energy_meV_per_magnetic_atom": 0}]}, "structure": {"cell": {"a": 4.016, "b": 26.756, "c": 5.601}, "sites": [["Am", "4a", 0, 0.0602, 0], ["Am", "4a", 0, 0.2131, 0.4286], ["Nb", "4a", 0, 0.3401, 0.4559], ["Nb", "4a", 0, 0.4466, 0.9693], ["O", "4a", 0, 0.0497, 0.4653], ["O", "4a", 0, 0.1561, 0.9705], ["O", "4a", 0, 0.2847, 0.6837], ["O", "4a", 0, 0.2942, 0.1925], ["O", "4a", 0, 0.3916, 0.7339], ["O", "4a", 0, 0.4046, 0.2565], ["O", "4a", 0, 0.4909, 0.6636]], "relaxed_in": "r²SCAN", "starting_structure": "a guess, made by putting other elements into another crystal's structure, with its cell estimated from like compounds, by learned potentials and a fit to DFT's volumes"}, "ground_state": {"method": "r²SCAN", "program": "dft", "energy_above_hull_meV_per_atom": 8}, "notes_on_the_results": {"notes": ["By their coarse meshes of k-points, the list's energies can be several meV off.", "The magnetic order is undecided, since the lowest states are too close to rank with confidence. One of them has a net moment of 6.8 μB per formula unit, and the values are for another. Spins are opposed in all of the Am2–Am2 pairs at 3.97 Å and in none of the Am1–Am1 pairs at 4.02 Å. The spins form (010) layers 2.0 to 4.1 Å apart, two up and two down. The pairs that O bridges at over 140° are Am–O–Am at 5.60 Å (169°), all parallel.", "This is the lowest state found from 14 collinear starts. The list's distances and energies, per Am, are from rougher runs with fewer k-points, on the structure relaxed from parallel spins. With the full k-points, and relaxed only where that promised a gain, this state lies 4.0 meV per Am below parallel spins. Relaxing this order promised next to no gain, so its structure is the one to which the parallel start relaxed. The list leaves out further states, from +2.5 up.", "Spin–orbit coupling takes the ground state's density of states at the Fermi level from 0.52 to 0.66 per eV per atom."]}}